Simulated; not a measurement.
{"formula": "MnAu6Zn12", "space_group": "R-3", "property": "Mössbauer parameters", "of": {"nucleus": "197Au"}, "method": {"name": "r²SCAN", "program": "dft", "known_error": "Those of linear gold(I) were 11 to 38% too small, and those of square-planar gold(III) up to 1.9 mm/s off, most of all where the measured one is near zero. These runs use the DFT code's usual PAW data, as the ground state did."}, "notes": ["The hyperfine field rests on the calculated magnetic order, leaves out its orbital and dipolar parts, which can be as large, and isn't given as a value. It has hardly been tested at this nucleus, and may be several times off.", "Spin–orbit coupling is left out, which can move the gradients at and beside Au. In our tests it moved some heavy elements' by next to nothing, and Bi's in Bi₂Se₃ by over half.", "The gradients are those of the magnetic state, whose order, uneven filling of the orbitals or slight distortion can give a site a gradient or an asymmetry that the structure's symmetry forbids.", "The line was fitted to shifts from −1.47 to +2.45 mm/s, so one outside that range may be further off.", "The remaining notes are on the crystal's structure and ground state.", "r²SCAN can give a metal moments that are too large, or that the real one lacks, and can choose the wrong order."], "structure": {"cell": {"a": 9.417, "c": 11.589}, "sites": [["Mn", "3a", 0, 0, 0], ["Au", "18f", 0.0168, 0.4233, 0.7151], ["Zn", "18f", 0.0479, 0.1819, 0.8104], ["Zn", "18f", 0.0544, 0.849, 0.4105]], "relaxed_in": "r²SCAN", "starting_structure": "a calculated one from the Alexandria database"}, "values": {"sites": {"Au": {"isomer_shift_mm_per_s": null, "quadrupole_splitting_mm_per_s": 1.65, "Vzz_1e21_V_per_m2": 14.8, "asymmetry": 0.54, "Vzz_axis": "at 85° to its shortest bond (to Zn)", "contact_hyperfine_field_T": null}}}, "ground_state": {"method": "r²SCAN", "program": "dft", "energy_above_hull_meV_per_atom": 29, "magnetic_order": "ferromagnetic"}, "notes_on_the_results": {"notes": ["The parameters are for atoms at rest. Velocities are for the γ ray of 77.3 keV. The splitting has the sign of eQVzz, for the ground level's tabulated quadrupole moment Q of +547 mb (Stone, IAEA, INDC(NDS)-0833, 2021).", "At Au the isomer shift comes out as +2.56 mm/s.", "At Au the calculation gives a contact hyperfine field of −34.0 T, counted as positive along the crystal's net spin moment.", "By Löwdin's projections in the DFT code, Au's d orbitals hold 9.76 electrons, and dxy + dx²−y² − (dxz + dyz)/2 − dz² is −0.04, with z along the axis of Vzz. These counts move charge from anions to cations, so they compare only between sites with like neighbours, and to about 0.03 electron. A positive imbalance makes Vzz more positive, but uneven p orbitals, which aren't counted, often outweigh it.", "The isomer shift is against a source in Pt, from the density at the nucleus by a straight line that is fitted to the measured shifts of 12 sites. It misses those by nearly a fifth of their range, so the shift isn't given as a value."]}, "run_times": {"this_property": ["r²SCAN single point with electric field gradients (19 atoms, 686 k-points, spin-polarised): 3.2 min on 16 vCPUs (Intel Xeon).", "r²SCAN single point with electric field gradients on a coarser k-mesh as a check (19 atoms, 324 k-points, spin-polarised): 50 s on 16 vCPUs (Intel Xeon).", "r²SCAN single point (19 atoms, 432 k-points, spin-polarised): 1.8 min on 16 vCPUs (AMD EPYC).", "Together these used 92 vCPU-minutes."]}}